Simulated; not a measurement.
{"formula": "Sr2FeWO6", "space_group": "P2_1/c", "property": "orbital make-up of the electronic states", "method": {"name": "r²SCAN+U (U = 2.5 eV on Fe and 3 eV on W), with Löwdin's projections of the states", "program": "our DFT code", "known_error": "In our tests on eleven compounds of Cr to Ni, VASP's U, which acts on other orbitals than our DFT code's, gave the d states 1 to 9 points more of the valence edge, in one made the lowest empty state another band's, and moved the d states' centre up by up to 0.4 eV and the anion's p down by up to 0.6 in the five where those were compared, while another choice of orbitals often changes a share by 10 to 60% of itself."}, "notes": ["Our DFT code projects the states on free atoms' orbitals, made orthogonal by Löwdin's method, and our own script averages over energy, so counts and shares are approximate.", "A shell's centre is the mean energy of the middle 80% of its filled states, over all its element's atoms, and its marks are the means around their 10% and 90% points. Its count includes its share of the bonds, so a formally empty shell has one too.", "What a shell has below the lowest energy that is counted, as in the 2s bands of N, O and F, is left out, so its count can be short.", "Energies are from the valence-band top, and states are counted down to −12 eV. A shell may have gaps between its marks, so its centre is a mean and needn't be a level. Weight in a distant band can pull a mark far out, and the centre too.", "The U lowers the filled states of the shell that it acts on and raises the empty ones, so these figures depend on its size.", "The shares of the highest filled and the lowest empty state are means over any states that are degenerate with them. Those within 0.3 eV can differ, since a flatter band nearby can outweigh that state.", "The rest of the states lies in shells that aren't named, such as most elements' outer s, or in no orbital, as between the atoms. Most metals' empty p shells aren't projected on, so their neighbours' counts and shares take in part of that weight.", "The empty d shell of Sr is projected on for the shares, and not for the counts.", "The d shell of Sr is wide enough to take in part of the neighbours' states, so its weight in the filled states can be too high.", "These states are calculated without spin–orbit coupling, which would split W 5d.", "The remaining notes are on the crystal's structure and ground state.", "In our tests on oxides, the gap in r²SCAN with a U missed measured ones by 0.5 eV on average, and was about as often too wide as too narrow.", "r²SCAN+U can choose the wrong magnetic order, or give one to a crystal that really has none."], "caution": "The crystal's structure or ground state is in some doubt; see the notes after the results.", "structure": {"cell": {"a": 5.7, "b": 5.678, "c": 9.703, "beta": 126.09}, "sites": [["Sr", "4e", 0.2531, 0.0238, 0.749], ["Fe", "2a", 0, 0, 0], ["W", "2d", 0.5, 0, 0.5], ["O", "4e", 0.198, 0.0064, 0.258], ["O", "4e", 0.2725, 0.7108, 0.0318], ["O", "4e", 0.3222, 0.2376, 0.0304]], "relaxed_in": "r²SCAN+U (U = 2.5 eV on Fe and 3 eV on W)", "starting_structure": "a measured one from the Crystallography Open Database"}, "values": {"filled_shells": {"Fe 3d": {"electrons_per_atom": 6.1, "centre_eV": -3.6, "lower_mark_eV": -6.4, "upper_mark_eV": -0.5}, "W 5d": {"electrons_per_atom": 3.0, "centre_eV": -6.04, "lower_mark_eV": -7.0, "upper_mark_eV": -4.4}, "O 2p": {"electrons_per_atom": 5.1, "centre_eV": -4.08, "lower_mark_eV": -6.5, "upper_mark_eV": -2.3}}, "shares_within_0.3_eV_of_the_valence_band_top_percent": {"Fe 3d": 83, "O 2p": 13, "W 5d": 3, "Sr 4d": 1, "the rest": 1}, "shares_within_0.3_eV_of_the_conduction_band_bottom_percent": {"W 5d": 56, "O 2p": 20, "Fe 3d": 14, "Sr 4d": 6, "the rest": 4}, "shares_of_the_highest_filled_state_percent": {"Fe 3d": 83, "O 2p": 15, "W 5d": 1, "Sr 4d": 1, "the rest": 1}, "shares_of_the_lowest_empty_state_percent": {"W 5d": 60, "Fe 3d": 15, "O 2p": 14, "Sr 4d": 8, "the rest": 4}}, "ground_state": {"method": "r²SCAN+U", "program": "our DFT code", "energy_above_hull_meV_per_atom": 0, "magnetic_order": "antiferromagnetic"}, "notes_on_the_results": {"notes": ["The remaining notes are on the crystal's structure and ground state.", "The lowest calculated mixture of competing phases rests on the fitted energy of Fe, with which that metal's compounds are usually off by 0.1 eV for each of its atoms, and seldom by over 0.3. Alloys and other metal-rich compounds of Fe are left out in r²SCAN+U, and one of them might lower the mixture.", "The electrons with a U may settle in several states, and this is the lowest that a search found in this cell."]}, "run_times": {"this_property": ["Our DFT code, r²SCAN+U single point with density of states, 2 runs (40 atoms, 45 k-points, 360-point k-mesh for the density of states, spin-polarised): 2.1 min each on 16 vCPUs (AMD EPYC).", "Of these, the runs added for the analysis of the shells (methods run: r²SCAN+U) used 33 vCPU-minutes.", "Of these, the runs added for the analysis of the band edges (methods run: r²SCAN+U) used 34 vCPU-minutes.", "A calculation may also rest on runs that weren't added for it."]}}